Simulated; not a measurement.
{"formula": "KAcO2", "space_group": "R-3m", "property": "effective masses", "method": {"name": "r²SCAN without spin–orbit coupling or phonons, as the bare bands' conductivity masses, averaged over each edge's carriers at 300 K", "program": "The DFT code and BoltzTraP2 26.3.1", "known_error": "In our tests against HSE06 with spin–orbit coupling, r²SCAN's mean masses were 8% off for the electrons of 12 semiconductors and 13% off for the holes of nine, which were mostly too light."}, "notes": ["A carrier's mass is the harmonic mean over directions.", "The distance to the next band is the least at one k-point, among the states within 0.1 eV of the edge.", "Spin–orbit coupling on its heavy atoms can change the masses markedly.", "Coordinates of k are in the reciprocal axes of the conventional cell.", "The remaining notes are on the crystal's structure and ground state.", "The gap in r²SCAN is typically 20 to 30% too narrow, by our tests.", "With spin–orbit coupling a gap in r²SCAN is usually too narrow, so it needn't be nearer the real one than the gap without."], "values": {"electron_mass_mₑ": 0.4, "electron_masses_by_direction_mₑ": {"in the ab plane": 0.39, "along c": 0.43}, "electron_density_of_states_mass_mₑ": 0.4, "effective_density_of_conduction_states_at_300_K_per_cm3": 6.3e+18, "conduction_bottom_at": "Γ", "distance_to_the_next_conduction_band_eV": 2.55, "hole_mass_mₑ": 2.1, "hole_masses_by_direction_mₑ": {"in the ab plane": 1.5, "along c": 6.6}, "hole_density_of_states_mass_mₑ": 5.8, "effective_density_of_valence_states_at_300_K_per_cm3": 3.5e+20, "valence_top_at": "zone-boundary point k = (0, 0.5, 1)", "distance_to_the_next_valence_band_eV": 0.03}, "structure": {"cell": {"a": 3.855, "c": 18.797}, "sites": [["K", "3a", 0, 0, 0], ["Ac", "3b", 0, 0, 0.5], ["O", "6c", 0, 0, 0.2325]], "relaxed_in": "r²SCAN", "starting_structure": "a calculated one from the Alexandria database"}, "ground_state": {"method": "r²SCAN", "program": "dft", "energy_above_hull_meV_per_atom": 0, "magnetic_order": "none"}, "run_times": {"this_property": ["r²SCAN single point with band energies, 5 runs (4 atoms, 108 k-points): from 4 s (bands at 98 k-points) to 10 s (bands at 289 k-points) on 4 vCPUs (AMD EPYC), summing to 34 s.", "BoltzTraP2, band interpolation and Boltzmann transport (4 atoms, 4 bands, 610 irreducible k-points): 12 s on 4 vCPUs (AMD EPYC).", "Together these used 3.1 vCPU-minutes."]}}